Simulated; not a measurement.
{"formula": "NiRh2Zn", "space_group": "P4/mmm", "property": "plasma frequency and Fermi velocity", "method": {"name": "r²SCAN", "program": "The DFT code and BoltzTraP2 26.3.1", "known_error": "In our tests on 28 metals, its plasma frequencies missed the measured ones by 13% in the median and were mostly too high, most of all in the magnets Fe and FeSn, at 1.7 and 2.6 times the measured."}, "notes": ["BoltzTraP2 interpolated the bands from 483 irreducible k-points. The sums over the Fermi surface are at 300 K, without spin–orbit coupling. The plasma frequency is Drude's, unscreened. All electrons are taken to have one mean free path λ, which isn't calculated. Correlations that make electrons heavier are left out.", "These are the figures of the magnetic order that is given, and can change much with that order.", "The remaining notes are on the crystal's structure and ground state.", "r²SCAN can give a metal moments that are too large, or that the real one lacks, and can choose the wrong order."], "structure": {"cell": {"a": 4.146, "c": 2.982}, "sites": [["Ni", "1a", 0, 0, 0], ["Rh", "2e", 0, 0.5, 0.5], ["Zn", "1c", 0.5, 0.5, 0]], "relaxed_in": "r²SCAN", "starting_structure": "a calculated one from the Alexandria database"}, "values": {"plasma_frequency_eV": 4.85, "rms_fermi_velocity_1e5_m_per_s": 4.18, "resistivity_times_mean_free_path_1e-16_ohm_m2": 9.42, "lowest_plasma_frequency_eV": 4.38, "highest_plasma_frequency_eV": 5.67, "resistivity_times_mean_free_path_along_best_axis_1e-16_ohm_m2": 6.79, "resistivity_times_mean_free_path_along_worst_axis_1e-16_ohm_m2": 11.7}, "ground_state": {"method": "r²SCAN", "program": "dft", "energy_above_hull_meV_per_atom": 50, "magnetic_order": "antiferromagnetic"}, "notes_on_the_results": {"notes": ["The plasma frequency is 4.38 eV in the ab plane and 5.67 along c, with a root mean square of 4.85. On their own k-mesh, these sums have 0.66 states per eV and atom at the Fermi level.", "The resistivity times λ is 11.7 × 10⁻¹⁶ Ω m² in the ab plane and 6.79 along c, with a harmonic mean of 9.42.", "The remaining notes are on the crystal's structure and ground state.", "Another structure of this formula, one built by analogy with a form of FeRh₂Zn, in space group Fm-3m, lies 21 meV per atom below the crystal."]}, "run_times": {"this_property": ["r²SCAN single point with band energies, 5 runs (8 atoms, 792 k-points, spin-polarised): from 10 s (bands at 90 k-points) to 23 s (bands at 320 k-points) on 16 vCPUs (Intel Xeon), summing to 83 s.", "BoltzTraP2, band interpolation and Boltzmann transport, 3 runs (8 atoms, 20 bands): from 13 s (200 irreducible k-points) to 16 s (483 irreducible k-points) on 4 vCPUs (Intel Xeon), summing to 43 s.", "Together these used 25 vCPU-minutes."]}}